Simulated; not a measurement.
{"formula": "SrCuTaS4", "space_group": "P2_1/m", "property": "electric field gradients and quadrupole couplings", "method": {"name": "r²SCAN+rVV10", "program": "dft", "known_error": "In our tests on 74 crystals, 83 quadrupole couplings of various elements lay typically 10% from the measured ones, and within 25% four times in five, though small ones can be far off."}, "notes": ["The gradients are for atoms at rest. Vzz is the tensor's principal value of largest size. A coupling is the size of eQVzz/h, for the isotope's tabulated quadrupole moment Q (Stone, IAEA, INDC(NDS)-0833, 2021). A site's number counts its element's sites in the structure's order.", "Spin–orbit coupling is left out, which can move the gradients at and beside Ta. In our tests it moved some heavy elements' by next to nothing, and Bi's in Bi₂Se₃ by over half.", "The remaining notes are on the crystal's structure and ground state.", "r²SCAN+rVV10 puts Cu's and Ag's filled d levels too high, so such a compound's gap is typically 0.6 to 1.1 eV too narrow, and can close."], "values": {"sites": {"Sr": {"Vzz_1e21_V_per_m2": -3.25, "asymmetry": 0.78, "isotope": "87Sr", "quadrupole_coupling_size_MHz": 24.0, "highest_NQR_line_MHz": 3.79}, "Cu": {"Vzz_1e21_V_per_m2": 3.14, "asymmetry": 0.61, "Vzz_axis": "towards a neighbouring S", "isotope": "63Cu", "quadrupole_coupling_size_MHz": 16.7, "highest_NQR_line_MHz": 8.84}, "Ta": {"Vzz_1e21_V_per_m2": -18.8, "asymmetry": 0.14, "isotope": "181Ta", "quadrupole_coupling_size_MHz": 1441, "highest_NQR_line_MHz": 308}, "S1": {"Vzz_1e21_V_per_m2": 5.44, "asymmetry": 0.45, "isotope": "33S", "quadrupole_coupling_size_MHz": 9.14, "highest_NQR_line_MHz": 4.72}, "S2": {"Vzz_1e21_V_per_m2": 3.74, "asymmetry": 0.54, "isotope": "33S", "quadrupole_coupling_size_MHz": 6.28, "highest_NQR_line_MHz": 3.29}, "S3": {"Vzz_1e21_V_per_m2": 3.12, "asymmetry": 0.14, "isotope": "33S", "quadrupole_coupling_size_MHz": 5.23, "highest_NQR_line_MHz": 2.62}}}, "structure": {"cell": {"a": 5.682, "b": 7.841, "c": 7.777, "beta": 100.26}, "sites": [["Sr", "2e", 0.1874, 0.25, 0.1058], ["Cu", "2e", 0.3026, 0.25, 0.6957], ["Ta", "2e", 0.7929, 0.25, 0.6958], ["S", "2e", 0.495, 0.25, 0.4595], ["S", "2e", 0.6158, 0.25, 0.937], ["S", "4f", 0.0515, 0.024, 0.7311]], "relaxed_in": "r²SCAN+rVV10", "starting_structure": "a calculated one from the Alexandria database"}, "ground_state": {"method": "r²SCAN+rVV10", "program": "dft", "energy_above_hull_meV_per_atom": 105, "magnetic_order": "none"}, "notes_on_the_results": {"notes": ["By Löwdin's projections, Cu's d orbitals hold 9.72 electrons, and dxy + dx²−y² − (dxz + dyz)/2 − dz² is +0.02, with z along the axis of Vzz. These counts move charge from anions to cations, so they compare only between sites with like neighbours, and to about 0.03 electron. A positive imbalance makes Vzz more positive, but uneven p orbitals, which aren't counted, often outweigh it."]}, "run_times": {"this_property": ["r²SCAN+rVV10 single point with electric field gradients (14 atoms, 120 k-points): 12 s on 16 vCPUs (AMD EPYC).", "r²SCAN+rVV10 single point (14 atoms, 120 k-points): 16 s on 16 vCPUs (AMD EPYC).", "Together these used 7.5 vCPU-minutes."]}}